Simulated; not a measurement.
{"formula": "PbS", "space_group": "Fm-3m", "property": "point defect", "of": {"defect": "interstitial W"}, "method": {"name": "DD-RSH-CAM supercell at one k-point, with the atoms relaxed from where r²SCAN+rVV10 left them after a search in PBEsol, and corrected for its size, with r²SCAN+rVV10's changes of energy in a larger supercell of 128 atoms", "program": "VASP 6.6.1, with our DFT code for the band gap and the permittivities, and pydefect 0.10.1 for the correction", "known_error": "Only four levels of V to Ni in semiconductors were checked, which were 0.5 eV from measured ones on average and up to 1.2; those tests had no larger supercell, no relaxation in the hybrid and no 4d or 5d guest. This method failed a later check on impurities in Ge, which was that check's only host with a gap under 1 eV. It missed 3 of 7 measured levels, and we allowed at most a fifth. With each missed one put at a band edge, it was off by 30% of the gap on average, and a guess of mid-gap by 38%. That leaves out 23 more, which it hadn't settled or hadn't been run for."}, "notes": ["Charges from +6 to 0 were calculated, in a supercell of 54 atoms whose images lie 12.6 Å apart. There, at one mean-value k-point, away from Γ, VASP relaxed 20 defect structures with PBEsol, and then, with r²SCAN+rVV10, the best at each charge that the defect held. A relaxation stops, often at its first step in the second functional, once it is predicted to gain under 4 meV more in the first or 8 meV in the second, and that gain is counted. One that runs out of steps may have up to 50 meV left. The size correction (after Kumagai and Oba) uses a static permittivity of over 200.", "Where W has a partly filled d or f shell, its levels are less sure, since its starting structures and spins come from semilocal functionals, and a hybrid too can misplace such a shell.", "Each charge's spin was chosen at a k-point that splits degenerate levels, and in PBEsol unless another came close there, so a higher one may be the true one. Only its likeliest places were calculated, so a lower one may have been missed. Only the nearest neighbours are listed, so longer bonds may be left out.", "Spin–orbit coupling is left out, though it is strong in the 5d shell of W, so any level or spin that involves that shell is less sure.", "The remaining notes are on the crystal's structure and ground state.", "The ground state's two gaps alone don't show whether spin–orbit coupling has inverted the bands.", "Without spin–orbit coupling, the gap in r²SCAN+rVV10 of a compound of Pb, Bi or Po can be far wider than the real one, as it is in PbTe and Bi₂Te₃.", "With spin–orbit coupling a gap in r²SCAN+rVV10 is usually too narrow, unless the bands are inverted, so it needn't be nearer the real one than the gap without."], "caution": "Some of these results are doubtful; see the notes after them.", "values": {"host_band_gap_eV": 0.57, "stable_charges": null, "transition_levels": [{"charges": "+4/+3", "above_valence_band_eV": null, "below_conduction_band_eV": null}, {"charges": "+3/+2", "above_valence_band_eV": null, "below_conduction_band_eV": null}, {"charges": "+2/+1", "above_valence_band_eV": null, "below_conduction_band_eV": null}, {"charges": "+1/0", "above_valence_band_eV": null, "below_conduction_band_eV": null}]}, "structure": {"cell": {"a": 5.941}, "sites": [["Pb", "4a", 0, 0, 0], ["S", "4b", 0.5, 0.5, 0.5]], "relaxed_in": "r²SCAN+rVV10", "starting_structure": "a measured one from the Crystallography Open Database"}, "ground_state": {"method": "r²SCAN+rVV10", "program": "our DFT code", "energy_above_hull_meV_per_atom": 0, "magnetic_order": "none"}, "notes_on_the_results": {"notes": ["VASP then relaxed the perfect cell and eight of the defect's structures in DD-RSH-CAM, on the same lattice but without dispersion forces. The perfect cell's atoms hardly moved. The valence-band top is the perfect cell's highest level, moved by r²SCAN's step from its k-point to the true top, and the gap of 0.6 eV is DD-RSH-CAM's by our DFT code. These values leave out spin–orbit coupling, which narrows the ground state's gap by 0.48 eV. DD-RSH-CAM's share of exact exchange falls from 100% at short range to 7% at long range, which is the inverse of the crystal's electronic permittivity, and is half way between at 0.4 Å.", "With r²SCAN+rVV10, VASP also relaxed the states that are stable or nearly so in a larger supercell, of 128 atoms whose images lie 16.8 Å apart, and corrected them likewise. That changed their energies by −0.05 eV at +6, +0.06 eV at +5, −0.02 eV at +4, +0.14 eV at +3, +0.20 eV at +2, +0.36 eV at +1 and +0.45 eV at 0. DD-RSH-CAM wasn't run in that cell, and its energies at those charges are given the same changes. A still larger cell might move a level by up to as much again, either way.", "As the Fermi level rises through the gap, the defect's charge seems to go from +4 to +3, then +2, then +1, then 0. (+4/+3) isn't settled: at a charge of +3, a further electron may well be held like the one before it, but this method can't show by how much. (+3/+2) isn't settled: at a charge of +3, a further electron may well be held like the one before it, but this method can't show by how much. (+2/+1) isn't settled: at a charge of +2, a further electron may well be held like the one before it, but this method can't show by how much. (+1/0) isn't settled: at a charge of +1, a further electron may well be held like the one before it, but this method can't show by how much. It isn't known whether the defect can turn negative.", "Counting from the valence-band top, the study from r²SCAN+rVV10's energies, in HSE06's gap of 0.8 eV, has (+6/+5) at 0.07 eV; (+5/+4) at 0.11 eV; (+4/+3) at 0.70 eV; (+3/+2) not settled; (+2/+1) not settled; (+1/0) not settled. That puts (+6/+5) 0.74 eV, (+5/+4) 0.70 eV and (+4/+3) 0.11 eV below HSE06's conduction-band bottom. Not all of that study's levels are settled.", "At a charge of +4, with two unpaired electrons and 89% of the atoms' spin on one W, it has 4 S at 2.30 to 2.39 Å.", "The defect's own relaxation in DD-RSH-CAM gained 0.03 eV at +6, 0.02 eV at +5, 0.02 eV at +4, 0.02 eV at +3, 0.03 eV at +2, 0.06 eV at +1 and 0.04 eV at 0.", "These further numbers aren't settled. Another state at a charge of +2 isn't counted, since a carrier has a wide orbital, which in so small a cell gains too much by exchange with itself. If it is counted, then by DD-RSH-CAM's own states, at +6, +5, +4, +3, +2, +1 and 0, (+4/+3) lies 0.08 eV inside the conduction band, (+3/+2) lies 0.18 eV inside the conduction band, (+1/0) lies 0.39 eV inside the conduction band and (+2/+1) lies 0.44 eV inside the conduction band. The energy of so spread an electron depends on the cell. At its one k-point, the perfect crystal's lowest empty level lies 0.50 eV above the conduction-band bottom, and the electron gains up to 0.12 eV by exchange with itself.", "In r²SCAN another spin lay about as low at a charge of +3. The hybrid may not have been run with that spin, so such a charge may be more stable than it seems here.", "This defect has no settled list of stable charges in HSE06 or DD-RSH-CAM, so the functionals aren't compared on those, or on whether it has donor or acceptor levels. Of the levels that can be compared, (+4/+3) differs most: r²SCAN+rVV10 and HSE06 put it 86% and 98% of the way up their gaps, and differ by 12% of the gap. Levels that aren't settled in r²SCAN+rVV10, HSE06 or DD-RSH-CAM are left out of this comparison, and the functionals may differ more on those. These results aren't independent: each hybrid starts from r²SCAN+rVV10's structures and spins and tries no other charge, and r²SCAN+rVV10 takes HSE06's band edges.", "Across a series of dopants between the atoms in this crystal, r²SCAN+rVV10 and HSE06 mostly agree on the trend of the levels that both give as values. Among 5 dopants, 10 pairs of those levels have the same charges and lie at least 5% of the gap apart in some functional, and both put 9 of these pairs in the same order. That leaves out any level that one of them doesn't settle, on which they may agree less. DD-RSH-CAM has too few of those levels to be compared."]}, "run_times": {"this_property": ["Our DFT code, r²SCAN DFPT permittivity and Born charges with their ground state (2 atoms, 9×9×9 k-mesh, further k-points of its own for the field's response): 19 s on 4 vCPUs (Intel Xeon 6975P-C).", "Our DFT code, RPA@r²SCAN dielectric matrix at one q-point with its ground state (2 atoms, 2×2×2 k-mesh, 471 empty bands, 150 eV screening cutoff): 3 s on 4 vCPUs (AMD EPYC).", "Our DFT code, DD-RSH-CAM single point (2 atoms, 7×7×7 k-mesh): 9 s on 16 vCPUs (AMD EPYC).", "Our DFT code, DD-RSH-CAM's screened stand-in single point with band energies (2 atoms, 7×7×7 k-mesh, bands at 1 k-point): 12 s on 16 vCPUs (AMD EPYC).", "Our DFT code, r²SCAN single point, 2 runs (2 atoms): 3 s (6×6×6 k-mesh) and 3 s (9×9×9 k-mesh) on 4 vCPUs.", "Our DFT code, r²SCAN single point with band energies, 3 runs (2 atoms): from 2 s (432 k-points, bands at 12 k-points) to 4 s (7×7×7 k-mesh, bands at 4 k-points) on 4 vCPUs (AMD EPYC), summing to 10 s.", "Our DFT code, HSE06 single point with band energies (2 atoms, 7×7×7 k-mesh, bands at 1 k-point): 10 s on 16 vCPUs (AMD EPYC).", "Our DFT code, r²SCAN DFPT Γ-point phonons, permittivity and Born charges with their ground state (2 atoms, 9×9×9 k-mesh, further k-points of its own for the field's response): 24 s on 4 vCPUs (AMD EPYC).", "Our DFT code, r²SCAN DFPT Γ-point phonons with their ground state (2 atoms, 14×14×14 k-mesh): 8 s on 16 vCPUs (AMD EPYC).", "pydefect, finite-size charge corrections, 42 runs: 1 to 3 s each on 4 vCPUs, summing to 95 s.", "Its runs, timed or not, include those on the perfect crystal, and the semilocal search for the defect's structures."]}}